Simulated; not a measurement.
{"title": "The binding of V–O pairs in Cu", "host": {"structure": "face-centred cubic", "space_group": "Fm-3m (225)", "sites_in_the_supercell": 108, "its_shortest_side_Å": 10.7}, "method": "Plane-wave PAW DFT in VASP 6.6.1, at 0 K and with no zero-point energy, in one periodic supercell of the ideal crystal. The learned potential PET-MAD proposed starts, and r²SCAN relaxed them. PBEsol and RPBE are single points on those structures, scaled to each one's own volume, and might themselves prefer others. All three share r²SCAN's corrections for a denser k-mesh and for elastic images. Relaxations were at a fixed lattice, at 420 eV on a 2×2×2 shifted mesh. The pairs' began shaken, and any symmetry that they nearly ended with was then made exact. The guests' values are from final single points at 500 eV, on a 4×4×4 shifted mesh, with Gaussian smearing of 0.2 eV extrapolated to none. The denser mesh is 6×6×6 shifted, with r²SCAN's density held, so VASP warns of its stress and forces, which aren't used. The potential relaxed 33 placings of the pair, and r²SCAN 4 of those: the nearest few, and the potential's lowest. So a lower form, or a bound one further apart, can have been missed. Sites are compared without the correction for images, with a replaced atom going to the bulk. Alone, V was relaxed with spin. The pairs were relaxed with spin, from one set of starting moments. A run with spin began with a few cycles of PBEsol+U, which aren't meant to converge, so that its moments started full. No value has a U.", "definitions": "A binding energy is the total energy of the two lone guests' cells, less that of the pair's cell and the perfect one, so it's positive where they attract. It's corrected for each cell's elastic energy with its periodic images, by point dipoles in an anisotropic continuum, from r²SCAN's stresses and stiffness in all three methods. Each guest is on the site that r²SCAN found lowest for it alone, of those listed as tried, and may shift in a pair. Only the lowest place of each sort is given, and another, such as a second kind of void, can lie within 0.03 eV. The host lacks only the atoms that the guests replace. No further vacancy, antisite or third guest takes part, and nothing precipitates, though any of those may lie far lower. Spins are collinear, with no spin–orbit coupling. A relaxation volume is that by which the free crystal would swell, and a moment is that in the atom's own sphere. A guest's neighbours are the host's atoms up to 0.35 Å beyond its nearest. A lone guest's offset of under 0.1 Å from its site may only be left from a shaken start.", "lab_check": "Pairs of a substitutional and an interstitial guest missed our mark against measurements. For O with Ti, V and Ta in Nb, r²SCAN binds too weakly by 0.19, 0.14 and 0.24 eV (27, 25 and 80%), so its mean error is 37% of their mean binding, where the mark was 30%. The signs and the order are right. Those measurements (Lauf and Altstetter, Acta Metall. 27, 1979) rest on a model of trapping in alloys of a few per cent. No other host, and no interstitial but O, was checked.", "known_errors": "The cell's size is probably the largest error. Going from 108 to 256 atoms moved r²SCAN's binding energy of the closest pair by 0.004 eV (2%) for Al–Al in Cu and 0.005 (10%) for Cu–Cu in Al, but by 0.08 (48%) for Ti–O in Al, whose greatest fell by 0.06 (60%). So one of under about 0.1 eV may be the cell's, even where the methods agree. Relaxing at the coarser settings can leave 0.02 eV, which is 20% of a weak binding of 0.1 eV. In five cases, denser meshes moved r²SCAN's by up to 0.024 eV (at most 14% of a case's largest), and the other two methods', with the shared correction, by up to 0.04 (at most 42%). In two, a higher cutoff with harder datasets moved them by up to 0.008 eV (5%). Those tests moved a lone guest's relaxation volume by up to 1.3 Å³ (20%). A harder search with the same potential, from another seed, found no lower pair in 6 of 6 cases. All these tests were in Al or Cu, but for one of the self-consistent mesh in Mo. Halving the smearing moves a binding energy by 0.005 eV on average (5% of a weak one), and by up to 0.025. No second code has repeated these values.", "host's_volume_per_atom_Å³": {"r²SCAN": 11.39, "PBEsol": 11.31, "RPBE": 12.41}, "lone_guests_in_r²SCAN": {"V": {"site": "in place of Cu", "neighbours_Å": "12 Cu at 2.56", "off_its_site_Å": 0.0, "Bader_charge": 1.02, "moment_μB": 2.05, "relaxation_volume_Å³": 4.0, "principal_elastic_dipoles_eV": [4.1, 4.1, 4.1]}, "O": {"site": "between the sites", "other_sites_tried_eV_above_it": {"off-centre in a vacancy of Cu": 0.25}, "neighbours_Å": "6 Cu at 1.97", "Bader_charge": -1.14, "relaxation_volume_Å³": 11.6, "principal_elastic_dipoles_eV": [11.8, 11.8, 11.8]}}, "pairs": [{"distance_Å": 1.76, "binding_energy_eV": {"r²SCAN": 0.718, "PBEsol": 0.868, "RPBE": 0.882}, "of_which_the_corrections_eV": {"for_images": 0.037, "to_the_densest_mesh": -0.01}, "r²SCAN": {"shared_neighbours": 3, "change_in_relaxation_volume_Å³": 1.7, "host's_largest_move_Å": 0.37, "V": {"neighbours_Å": "3 Cu at 2.58, 6 Cu at 2.59, 3 Cu at 2.77", "off_its_site_Å": 0.02, "Bader_charge": 1.22, "moment_μB": 1.51}, "O": {"neighbours_Å": "3 Cu at 1.86", "Bader_charge": -1.07, "moment_μB": -0.07}}}, {"distance_Å": 1.8, "binding_energy_eV": {"r²SCAN": 1.037, "PBEsol": 1.163, "RPBE": 1.065}, "of_which_the_corrections_eV": {"for_images": 0.017, "to_the_densest_mesh": -0.013}, "r²SCAN": {"shared_neighbours": 4, "change_in_relaxation_volume_Å³": -0.7, "host's_largest_move_Å": 0.21, "V": {"neighbours_Å": "4 Cu at 2.51, 4 Cu at 2.60, 4 Cu at 2.76", "off_its_site_Å": 0.1, "Bader_charge": 1.17, "moment_μB": 1.66}, "O": {"neighbours_Å": "4 Cu at 2.00, 1 Cu at 2.04", "Bader_charge": -1.16, "moment_μB": -0.05}}}, {"distance_Å": 3.01, "binding_energy_eV": {"r²SCAN": -0.061, "PBEsol": -0.083, "RPBE": -0.06}, "of_which_the_corrections_eV": {"for_images": 0.019, "to_the_densest_mesh": -0.013}, "r²SCAN": {"shared_neighbours": 3, "change_in_relaxation_volume_Å³": -0.1, "host's_largest_move_Å": 0.24, "V": {"neighbours_Å": "3 Cu at 2.55, 6 Cu at 2.58, 3 Cu at 2.63", "off_its_site_Å": 0.02, "Bader_charge": 1.01, "moment_μB": 2.19}, "O": {"neighbours_Å": "3 Cu at 1.96, 3 Cu at 2.00", "Bader_charge": -1.14, "moment_μB": 0.01}}}, {"distance_Å": 4.09, "binding_energy_eV": {"r²SCAN": 0.032, "PBEsol": 0.036, "RPBE": 0.035}, "of_which_the_corrections_eV": {"for_images": 0.017, "to_the_densest_mesh": -0.018}, "r²SCAN": {"shared_neighbours": 1, "change_in_relaxation_volume_Å³": -0.1, "host's_largest_move_Å": 0.21, "V": {"neighbours_Å": "1 Cu at 2.49, 1 Cu at 2.53, 2 Cu at 2.54, 2 Cu at 2.55, 2 Cu at 2.56, 2 Cu at 2.58, 2 Cu at 2.59", "off_its_site_Å": 0.04, "Bader_charge": 1.03, "moment_μB": 2.01}, "O": {"neighbours_Å": "1 Cu at 1.95, 1 Cu at 1.96, 3 Cu at 1.97, 1 Cu at 1.98", "Bader_charge": -1.15, "moment_μB": 0.0}}}], "greatest_binding_energy_of_these_eV": {"r²SCAN": 1.037, "PBEsol": 1.163, "RPBE": 1.065}, "the_methods'_agreement": {"r²SCAN's_lowest_form_within_0.15_Å_of_the_closest": "attracts in r²SCAN, PBEsol and RPBE", "each_method's_lowest_form": "attracts in r²SCAN, PBEsol and RPBE", "methods_that_prefer_another_form_than_r²SCAN's_by_over_0.02_eV": "none"}, "pairing_constant": {"about": "The number of pairs over the product of the lone guests' numbers, all three counted per host atom, in a dilute solution at equilibrium. It's summed over the listed forms that bind, each by its number of orientations, and has no vibrational or magnetic entropy, so it's good only to an order of magnitude at best. It's less sure where a lone guest rattles on its site, as F does in Cu, whose 24 orientations could as well count as one. The guests may not move fast enough to reach it.", "log10_at_100_°C": {"r²SCAN": 14.8, "PBEsol": 16.5, "RPBE": 15.2}, "log10_at_400_°C": {"r²SCAN": 8.5, "PBEsol": 9.5, "RPBE": 8.8}}, "atoms_near_r²SCAN's_lowest_pair_Å": "V 0.00 0.00 0.00; O 0.00 0.00 1.80; Cu 2.00 0.00 1.90; Cu -2.00 0.00 1.90; Cu 0.00 2.00 1.90; Cu 0.00 -2.00 1.90; Cu 0.00 0.00 3.83; Cu 1.83 0.00 -1.72; Cu -1.83 0.00 -1.72; Cu 0.00 1.83 -1.72; Cu 0.00 -1.83 -1.72; Cu 1.84 1.84 0.06; Cu -1.84 1.84 0.06; Cu 1.84 -1.84 0.06; Cu -1.84 -1.84 0.06; Cu 1.81 1.81 3.69; Cu -1.81 1.81 3.69; Cu 1.81 -1.81 3.69; Cu -1.81 -1.81 3.69", "run_times": ["a reference's energy against its size, by r²SCAN in VASP (1 atoms): 138 s on 32 vCPUs (AMD EPYC).", "a reference's energy against its size, by PBEsol in VASP (1 atoms): 50 s on 32 vCPUs (AMD EPYC).", "a reference's energy against its size, by RPBE in VASP (1 atoms): 55 s on 32 vCPUs (AMD EPYC).", "a relaxation by r²SCAN at the quick settings, in VASP, 10 runs (108 to 109 atoms): 539 to 4,889 s each on 32 vCPUs (AMD EPYC, Intel Xeon).", "the strained host, for its stiffness, by r²SCAN in VASP, 6 runs (1 atoms): 391 to 592 s each on 32 vCPUs (AMD EPYC).", "tests of the perfect cell for a distortion and a moment, by r²SCAN in VASP (108 atoms): 4,659 s on 32 vCPUs (AMD EPYC).", "a single point by r²SCAN at the final settings, and on a denser mesh with its density held, in VASP, 10 runs (108 to 109 atoms): 1,331 to 13,248 s each on 32 vCPUs (AMD EPYC, Intel Xeon).", "a search with the learned potential PET-MAD, 6 runs: 43 to 159 s each on 8 vCPUs (AMD EPYC, Intel Xeon).", "a single point by PBEsol at the final settings, in VASP, 7 runs (108 to 109 atoms): 366 to 8,796 s each on 32 vCPUs (AMD EPYC, Intel Xeon).", "a single point by RPBE at the final settings, in VASP, 7 runs (108 to 109 atoms): 449 to 6,676 s each on 32 vCPUs (AMD EPYC, Intel Xeon)."]}